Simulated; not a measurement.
{"formula": "Ti3Fe2Ru", "space_group": "P4/mmm", "property": "plasma frequency and Fermi velocity", "method": {"name": "r²SCAN", "program": "The DFT code and BoltzTraP2 26.3.1", "known_error": "In our tests on 28 metals, its plasma frequencies missed the measured ones by 13% in the median and were mostly too high, most of all in the magnets Fe and FeSn, at 1.7 and 2.6 times the measured."}, "notes": ["BoltzTraP2 interpolated the bands from 2112 irreducible k-points. The sums over the Fermi surface are at 300 K, without spin–orbit coupling. The plasma frequency is Drude's, unscreened. All electrons are taken to have one mean free path λ, which isn't calculated. Correlations that make electrons heavier are left out.", "These are the figures of the magnetic order that is given, and can change much with that order.", "The remaining notes are on the crystal's structure and ground state.", "r²SCAN puts the magnetic metals Cr, Fe and Co too low in energy beside many of their compounds, so one that has been made can seem unstable, most of all where that element is among its competing phases.", "r²SCAN can give a metal moments that are too large, or that the real one lacks, and can choose the wrong order."], "caution": "The crystal's structure or ground state is in some doubt; see the notes after the results.", "structure": {"cell": {"a": 3.005, "c": 8.941}, "sites": [["Ti", "1a", 0, 0, 0], ["Ti", "2g", 0, 0, 0.3263], ["Fe", "2h", 0.5, 0.5, 0.164], ["Ru", "1d", 0.5, 0.5, 0.5]], "relaxed_in": "r²SCAN", "starting_structure": "a calculated one from the Alexandria database"}, "values": {"plasma_frequency_eV": 3.26, "rms_fermi_velocity_1e5_m_per_s": 3.88, "resistivity_times_mean_free_path_1e-16_ohm_m2": 20.3, "lowest_plasma_frequency_eV": 1.81, "highest_plasma_frequency_eV": 3.78, "resistivity_times_mean_free_path_along_best_axis_1e-16_ohm_m2": 15.2, "resistivity_times_mean_free_path_along_worst_axis_1e-16_ohm_m2": 61.6}, "ground_state": {"method": "r²SCAN", "program": "dft", "energy_above_hull_meV_per_atom": 15, "magnetic_order": "antiferromagnetic", "kind_of_order_is_decided_in_this_method": false}, "notes_on_the_results": {"notes": ["The plasma frequency is 3.78 eV in the ab plane and 1.81 along c, with a root mean square of 3.26. On their own k-mesh, these sums have 0.36 states per eV and atom at the Fermi level.", "The resistivity times λ is 15.2 × 10⁻¹⁶ Ω m² in the ab plane and 61.6 along c, with a harmonic mean of 20.3.", "The remaining notes are on the crystal's structure and ground state.", "The magnetic order is undecided, since the lowest states are too close to rank with confidence."]}, "run_times": {"this_property": ["r²SCAN single point with band energies, 14 runs (12 atoms, 512 k-points, spin-polarised): from 22 s (bands at 63 k-points) to 48 s (bands at 344 k-points) on 16 vCPUs, summing to 9.1 min.", "BoltzTraP2, band interpolation and Boltzmann transport, 5 runs (12 atoms): from 5 s (16 bands, 63 irreducible k-points) to 36 s (18 bands, 2,112 irreducible k-points) on 4 vCPUs (AMD EPYC), summing to 65 s.", "Together these used 2.5 vCPU-hours."]}}